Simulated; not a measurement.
{"formula": "Cs2CuBr4", "space_group": "P4/mmm", "property": "magnetic ground state among collinear orders", "method": {"name": "r²SCAN+rVV10", "program": "dft", "known_error": "On insulators without a U in our tests, it told rightly whether a magnet has a net moment or is an antiferromagnet in 124 of 135, missed measured ordered moments by 0.4 μB on average, and gave an order to 9 of 22 that really have none. Its competing phases and elements may have used any of our builds. Put on one zero, their energies agreed within 0.13 meV per atom in nine of ten, but about one magnetic run in fifty ended in another state."}, "notes": ["The moments are spins alone, and a site's is that within a sphere whose radius is about 0.4 of its atom's shortest bond.", "Without a U, the gap in r²SCAN+rVV10 of a compound with moments on an open d shell can be several times too narrow."], "caution": "Some of these results are doubtful; see the notes after them.", "structure": {"cell": {"a": 7.807, "c": 4.721}, "sites": [["Cs", "2e", 0, 0.5, 0.5], ["Cu", "1a", 0, 0, 0], ["Br", "4j", 0.2201, 0.2201, 0]], "relaxed_in": "r²SCAN+rVV10", "starting_structure": "a calculated one from the Alexandria database"}, "values": {"magnetic_order": "antiferromagnetic", "kind_of_order_is_decided_in_this_method": true, "net_moment_μB_per_formula_unit": 0.0, "site_moments_μB": {"Cu": [0.48, -0.48], "Br": [0.08, -0.08]}, "list_of_orders": [{"order": "the ground state's order (spins opposed in all of the Cu–Cu pairs at 4.70 Å and all at 7.84 Å)", "energy_meV_per_magnetic_atom": -10.2}, {"order": "spins opposed in none of the Cu–Cu pairs at 4.70 Å and all at 7.84 Å", "energy_meV_per_magnetic_atom": -10.1}, {"order": "spins opposed in all of the Cu–Cu pairs at 4.70 Å and half at 7.84 Å", "energy_meV_per_magnetic_atom": -5.3}, {"order": "spins opposed in none of the Cu–Cu pairs at 4.70 Å and half at 7.84 Å", "energy_meV_per_magnetic_atom": -5.2}, {"order": "parallel spins", "energy_meV_per_magnetic_atom": 0}]}, "ground_state": {"method": "r²SCAN+rVV10", "program": "dft", "energy_above_hull_meV_per_atom": 50}, "notes_on_the_results": {"notes": ["By their coarse meshes of k-points, the list's energies can be several meV off.", "Another structure of this formula, a measured one (COD 4343672) in space group Pnma, lies 39 meV per atom below the crystal.", "Spins are opposed in all of the Cu–Cu pairs at 4.72 Å. The spins form alternating (111) layers, 3.6 Å apart.", "This is the lowest state found from seven collinear starts. The list's distances and energies, per Cu, are from rougher runs with fewer k-points, on the structure relaxed from parallel spins. With the two compared states relaxed and with the full k-points, this state lies 10.6 meV per Cu below parallel spins. The list leaves out further states, from −0.1 up."]}}